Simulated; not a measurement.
{"formula": "K3PuCl6", "space_group": "R-3", "property": "band gap", "method": {"name": "HSE06, without phonons or spin–orbit coupling", "program": "dft", "known_error": "We have no test on such magnets, and in our tests on four magnetic dioxides of actinides HSE06 missed the measured gap by 0.3 eV on average."}, "notes": ["The least direct gap is taken within one spin.", "Spin–orbit coupling, which is left out, splits a partly filled f shell, and may change this gap markedly.", "Coordinates of k are in the reciprocal axes of the conventional cell.", "The remaining notes are on the crystal's structure and ground state.", "A partly filled 5f shell has several states in r²SCAN, and a calculation can end in one that is up to 0.1 eV per atom above the lowest, with another gap and another ranking of the magnetic orders.", "r²SCAN puts the filled 5f levels of plutonium too high and the empty ones too low, so the real gap may be much wider than r²SCAN's, as it was by 1.5 to 2 eV in our tests of three dioxides.", "r²SCAN+rVV10 can choose the wrong magnetic order, or give one to a crystal that really has none."], "caution": "The crystal's structure or ground state is in some doubt; see the notes after the results.", "values": {"band_gap_eV": 3.66, "gap_type": "indirect, but nearly direct", "valence_top_at": "zone-boundary point k = (0.5, 0, 0.5)", "conduction_bottom_at": "zone-boundary point k = (0.5, 0.5, 0)", "least_direct_gap_eV": 3.67, "least_direct_gap_at": "zone-boundary point k = (0.5, 0.5, 0)", "band_gap_with_spin_orbit_eV": null}, "structure": {"cell": {"a": 12.527, "c": 14.996}, "sites": [["K", "18f", 0.0483, 0.2708, 0.2048], ["Pu", "3a", 0, 0, 0], ["Pu", "3b", 0, 0, 0.5], ["Cl", "18f", 0.0178, 0.1921, 0.4021], ["Cl", "18f", 0.0317, 0.1864, 0.8899]], "relaxed_in": "r²SCAN+rVV10", "starting_structure": "a calculated one from the Alexandria database"}, "ground_state": {"method": "r²SCAN+rVV10", "program": "dft", "energy_above_hull_meV_per_atom": 54, "band_gap_eV": 1.05, "band_gap_with_spin_orbit_eV": 0.9, "magnetic_order": "ferromagnetic", "kind_of_order_is_decided_in_this_method": false}, "notes_on_the_results": {"notes": ["Both edges belong to the majority spin.", "HSE06 with spin–orbit coupling isn't set up here for magnets. The change that the coupling makes in r²SCAN+rVV10 would leave a gap of 3.51 eV, but what it does to this partly filled shell there needn't hold in HSE06.", "The remaining notes are on the crystal's structure and ground state.", "The ground state's moments on plutonium are the spins alone, without the orbital moments that spin–orbit coupling brings. The real moments on plutonium, and their order, may be quite different, or they may vanish.", "The magnetic order is undecided, since the lowest states are too close to rank with confidence.", "A distortion to a lower symmetry strains the crystal by up to 0.2% and shifts atoms by up to 0.01 Å, which is averaged out in the structure that is given."]}, "run_times": {"this_property": ["HSE06 single point with band energies, 2 runs (20 atoms, 16 k-points, bands at 5 k-points, spin-polarised): 15 to 19 min each on 32 vCPUs (Intel Xeon).", "PBEsol+U single point, 2 runs (20 atoms, 4 k-points, spin-polarised): 23 s to 5.6 min each on 4 vCPUs (Intel Xeon).", "PBEsol+U search for the lowest filling of the orbitals (20 atoms, 4 k-points, spin-polarised, light settings): 5.9 min on 4 vCPUs (Intel Xeon).", "Together these used 19 vCPU-hours."]}}